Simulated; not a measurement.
{"formula": "TiRe", "space_group": "Pm-3m", "property": "plasma frequency and Fermi velocity", "method": {"name": "r²SCAN", "program": "The DFT code and BoltzTraP2 26.3.1", "known_error": "In our tests on 28 metals, its plasma frequencies missed the measured ones by 13% in the median and were mostly too high, most of all in the magnets Fe and FeSn, at 1.7 and 2.6 times the measured."}, "notes": ["BoltzTraP2 interpolated the bands from 231 irreducible k-points. The sums over the Fermi surface are at 300 K, without spin–orbit coupling. The plasma frequency is Drude's, unscreened. All electrons are taken to have one mean free path λ, which isn't calculated. Correlations that make electrons heavier are left out.", "The remaining notes are on the crystal's structure and ground state.", "A real form can lie above another if it is made at high pressure or temperature. DFT can also misrank two forms, as r²SCAN puts rutile above anatase, and hcp Co above bcc."], "structure": {"cell": {"a": 3.104}, "sites": [["Ti", "1a", 0, 0, 0], ["Re", "1b", 0.5, 0.5, 0.5]], "relaxed_in": "r²SCAN", "starting_structure": "a measured one from the Crystallography Open Database"}, "values": {"plasma_frequency_eV": 7.79, "rms_fermi_velocity_1e5_m_per_s": 6.99, "resistivity_times_mean_free_path_1e-16_ohm_m2": 6.28}, "ground_state": {"method": "r²SCAN", "program": "dft", "energy_above_hull_meV_per_atom": 49, "magnetic_order": "none"}, "notes_on_the_results": {"notes": ["The remaining notes are on the crystal's structure and ground state.", "The crystal lies 49 meV per atom above another structure of this formula, one built by analogy with a form of TiMo, in space group Imma."]}, "run_times": {"this_property": ["r²SCAN single point with band energies, 3 runs (2 atoms, 1,458 k-points): from 5 s (bands at 110 k-points) to 6 s (bands at 320 k-points) on 4 vCPUs (AMD EPYC), summing to 16 s.", "BoltzTraP2, band interpolation and Boltzmann transport, 2 runs (2 atoms, 3 bands): 7 s (110 irreducible k-points) and 8 s (231 irreducible k-points) on 4 vCPUs (AMD EPYC).", "Together these used 2.1 vCPU-minutes."]}}